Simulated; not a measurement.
{"formula": "Pb2Ti3O8", "space_group": "C2/m", "property": "infrared spectrum", "method": {"name": "r²SCAN+rVV10, from the harmonic vibrations at Γ and the Born charges, with the response to a field in r²SCAN", "program": "dft", "known_error": "In our tests of r²SCAN on 200 measured infrared and Raman lines of 41 crystals, half of the frequencies were within 1.6% and nine in ten within 7%, soft ones worst, but no intensity was compared with a measurement."}, "notes": ["By symmetry, the optical modes are 10Ag + 8Bg, seen in Raman spectra alone; and 7Au + 11Bu, seen in infrared spectra alone.", "Only a few kinds of bond are examined in naming a mode's motion, so it may also stretch others.", "The lines are at their harmonic, transverse frequencies. Stability away from Γ wasn't calculated. Intensities are areas, averaged over directions and for a mole of the formula as it's written. A relative one has the largest as 100, and is null where symmetry forbids the line. Brackets give the direction of the field that is absorbed. Only the main shares of the kinetic energy are given.", "The values leave out spin–orbit coupling.", "The remaining notes are on the crystal's structure and ground state.", "The gap in r²SCAN+rVV10 is typically 20 to 30% too narrow, by our tests."], "values": {"infrared_active_lines": 18, "strongest_line_cm-1": 219, "its_intensity_km_per_mol": 4632, "total_intensity_km_per_mol": 20122, "highest_polar_longitudinal_frequency_cm-1": 713, "lines": [{"frequency_cm-1": 76, "symmetry": "Bg", "relative_intensity": null, "raman_active": true, "kinetic_energy": "Pb 68%, Ti 31%"}, {"frequency_cm-1": 81, "symmetry": "Ag", "relative_intensity": null, "raman_active": true, "kinetic_energy": "Pb 99%"}, {"frequency_cm-1": 91, "symmetry": "Bu (⊥ b)", "relative_intensity": 5, "raman_active": false, "kinetic_energy": "Ti 67%, Pb 20%"}, {"frequency_cm-1": 92, "symmetry": "Ag", "relative_intensity": null, "raman_active": true, "kinetic_energy": "Pb 100%"}, {"frequency_cm-1": 95, "symmetry": "Au (∥ b)", "relative_intensity": 14, "raman_active": false, "kinetic_energy": "Ti 73%, Pb 23%"}, {"frequency_cm-1": 113, "symmetry": "Bg", "relative_intensity": null, "raman_active": true, "kinetic_energy": "Ti 67%, Pb 27%"}, {"frequency_cm-1": 120, "symmetry": "Bu (⊥ b)", "relative_intensity": 21, "raman_active": false, "kinetic_energy": "O 41%, Pb 32%, Ti 27%"}, {"frequency_cm-1": 142, "symmetry": "Bu (⊥ b)", "relative_intensity": 10, "raman_active": false, "kinetic_energy": "Ti 53%, Pb 24%, O 23%"}, {"frequency_cm-1": 158, "symmetry": "Bg", "relative_intensity": null, "raman_active": true, "kinetic_energy": "O 97%"}, {"frequency_cm-1": 159, "symmetry": "Au (∥ b)", "relative_intensity": 79, "raman_active": false, "kinetic_energy": "O 67%, Ti 18%", "motion": "stretches Ti–O"}, {"frequency_cm-1": 219, "symmetry": "Bu (⊥ b)", "relative_intensity": 100, "raman_active": false, "kinetic_energy": "O 61%, Ti 38%", "motion": "stretches Ti–O"}, {"frequency_cm-1": 253, "symmetry": "Ag", "relative_intensity": null, "raman_active": true, "kinetic_energy": "O 99%"}, {"frequency_cm-1": 269, "symmetry": "Au (∥ b)", "relative_intensity": 3, "raman_active": false, "kinetic_energy": "O 97%"}, {"frequency_cm-1": 288, "symmetry": "Bu (⊥ b)", "relative_intensity": 0, "raman_active": false, "kinetic_energy": "O 93%"}, {"frequency_cm-1": 292, "symmetry": "Bg", "relative_intensity": null, "raman_active": true, "kinetic_energy": "Ti 79%, O 17%"}, {"frequency_cm-1": 303, "symmetry": "Au (∥ b)", "relative_intensity": 49, "raman_active": false, "kinetic_energy": "Ti 71%, O 28%"}, {"frequency_cm-1": 316, "symmetry": "Bu (⊥ b)", "relative_intensity": 24, "raman_active": false, "kinetic_energy": "O 89%"}, {"frequency_cm-1": 348, "symmetry": "Ag", "relative_intensity": null, "raman_active": true, "kinetic_energy": "O 98%"}, {"frequency_cm-1": 352, "symmetry": "Bg", "relative_intensity": null, "raman_active": true, "kinetic_energy": "O 84%, Ti 16%", "motion": "stretches Ti–O"}, {"frequency_cm-1": 393, "symmetry": "Bg", "relative_intensity": null, "raman_active": true, "kinetic_energy": "O 99%", "motion": "stretches Ti–O"}, {"frequency_cm-1": 409, "symmetry": "Ag", "relative_intensity": null, "raman_active": true, "kinetic_energy": "O 88%"}, {"frequency_cm-1": 415, "symmetry": "Bu (⊥ b)", "relative_intensity": 3, "raman_active": false, "kinetic_energy": "O 64%, Ti 36%"}, {"frequency_cm-1": 421, "symmetry": "Ag", "relative_intensity": null, "raman_active": true, "kinetic_energy": "Ti 50%, O 50%", "motion": "stretches Ti–O"}, {"frequency_cm-1": 426, "symmetry": "Au (∥ b)", "relative_intensity": 2, "raman_active": false, "kinetic_energy": "O 97%", "motion": "stretches Ti–O"}, {"frequency_cm-1": 426, "symmetry": "Bg", "relative_intensity": null, "raman_active": true, "kinetic_energy": "O 97%", "motion": "stretches Ti–O"}, {"frequency_cm-1": 450, "symmetry": "Bu (⊥ b)", "relative_intensity": 22, "raman_active": false, "kinetic_energy": "O 91%", "motion": "stretches Ti–O"}, {"frequency_cm-1": 482, "symmetry": "Bu (⊥ b)", "relative_intensity": 21, "raman_active": false, "kinetic_energy": "Ti 62%, O 37%"}, {"frequency_cm-1": 489, "symmetry": "Au (∥ b)", "relative_intensity": 18, "raman_active": false, "kinetic_energy": "O 92%", "motion": "stretches Ti–O"}, {"frequency_cm-1": 503, "symmetry": "Ag", "relative_intensity": null, "raman_active": true, "kinetic_energy": "O 82%, Ti 18%"}, {"frequency_cm-1": 511, "symmetry": "Bg", "relative_intensity": null, "raman_active": true, "kinetic_energy": "O 98%", "motion": "stretches Ti–O"}, {"frequency_cm-1": 553, "symmetry": "Ag", "relative_intensity": null, "raman_active": true, "kinetic_energy": "O 85%", "motion": "stretches Ti–O"}, {"frequency_cm-1": 554, "symmetry": "Bu (⊥ b)", "relative_intensity": 52, "raman_active": false, "kinetic_energy": "O 55%, Ti 45%", "motion": "stretches Ti–O"}, {"frequency_cm-1": 598, "symmetry": "Bu (⊥ b)", "relative_intensity": 9, "raman_active": false, "kinetic_energy": "O 94%", "motion": "stretches Ti–O"}, {"frequency_cm-1": 634, "symmetry": "Au (∥ b)", "relative_intensity": 1, "raman_active": false, "kinetic_energy": "O 97%", "motion": "stretches Ti–O"}, {"frequency_cm-1": 660, "symmetry": "Ag", "relative_intensity": null, "raman_active": true, "kinetic_energy": "O 100%", "motion": "stretches Ti–O"}, {"frequency_cm-1": 684, "symmetry": "Ag", "relative_intensity": null, "raman_active": true, "kinetic_energy": "O 97%", "motion": "stretches Ti–O"}]}, "structure": {"cell": {"a": 12.214, "b": 5.999, "c": 5.133, "beta": 109.71}, "sites": [["Pb", "4i", 0.2933, 0, 0.8368], ["Ti", "2a", 0, 0, 0], ["Ti", "4h", 0, 0.2591, 0.5], ["O", "4i", 0.0874, 0, 0.3974], ["O", "4i", 0.4022, 0, 0.5365], ["O", "8j", 0.0905, 0.2273, 0.8908]], "relaxed_in": "r²SCAN+rVV10", "starting_structure": "a calculated one, made by putting other elements into a structure from the Materials Project or the Crystallography Open Database and relaxing it with the learned potential PET-OMat"}, "ground_state": {"method": "r²SCAN+rVV10", "program": "dft", "energy_above_hull_meV_per_atom": 39, "magnetic_order": "none"}, "notes_on_the_results": {"notes": ["The Born charges, as means over directions and each element's atoms, are 3.36 for Pb, 5.49 for Ti and −2.90 for O. A line's dipole needn't follow from the mean Born charges, since their principal values run from 2.75 to 4.47 for Pb, from 3.14 to 8.19 for Ti and from −3.82 to −1.04 for O."]}, "run_times": {"this_property": ["r²SCAN+rVV10 finite-difference Γ-point phonons with their ground state (13 atoms, 84 k-points): 1.7 min on 16 vCPUs (AMD EPYC).", "r²SCAN DFPT permittivity and Born charges with their ground state (13 atoms, 84 k-points, further k-points of its own for the field's response): 13 s on 16 vCPUs (AMD EPYC).", "Together these used 31 vCPU-minutes."]}}